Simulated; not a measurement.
{"step": "CO2* → CO* + O*", "face": "Pt(111)", "about": "Part of a network of reactions for the thermal atomic layer deposition of Pt on itself. The slab was cut from the crystal at rev-vdW-DF2's lattice (a = 3.954 Å), and is 6.8 Å thick, with its lowest 50% of atoms held. In rev-vdW-DF2's tests of this slab with Cl, CO and an adatom, a finer k-mesh than the energies' moved an energy of adsorption by up to 0.02 eV (1.5%), a wider cell (where the site was the same) by 0.03 eV (1.7%), and more held layers by 0.04 eV (2.7%), where the percentages are of those energies' mean size.", "method": "Plane-wave PAW DFT in our DFT code. rev-vdW-DF2 made the structures and vibrations, from starts that learned potentials proposed, and r²SCAN+rVV10, optB88-vdW and RPBE are single points on those structures. optB88-vdW is close kin to rev-vdW-DF2, so their agreement shows little, and RPBE has no dispersion, so it binds large fragments too weakly. A star marks what is adsorbed. Each fragment is alone in its cell on a clean face, where a film that grows is crowded and rough. Energies are electronic, with no zero-point energy unless they say so. The slab is Pt76, with its lowest 38 atoms held, in a cell of 1.29 nm² by 22.5 Å, with a dipole correction. Its k-mesh is 2×2 shifted for structures and 3×3 shifted for energies, which are extrapolated from a Gaussian smearing of 0.2 eV. Each energy had a search for lower electronic states. rev-vdW-DF2's also tested for a magnet, and the other methods have spin only where it found one. Wavenumbers are with the slab held still, so by the reduced mass the stretch of a bond to one of its atoms is too low, by up to about half where that atom is much the lighter. Reactants and products are each at their lowest found, and apart, from runs that aren't among those timed here. Free molecules and solids were relaxed in rev-vdW-DF2 too, in cells and meshes of their own, and each method has one cutoff for them and the slab. Atoms count as bonded within 1.22 times the sum of their covalent radii plus 0.1 Å, and hollows of different stacking aren't told apart.", "search": "The learned potential PET-MAD began 18 scans and 40 guesses with the bonds half made, and refined the lowest, which it also tried at 24 other places. Another learned potential climbed from 32 copies of the lowest tops. DFT tried 1 of the lowest paths, and a lower one may exist. Moves between sites and conformers are taken to be faster than the step. One calculator jumped between all these structures, which is the likely cause of any warning on its trajectory's energy.", "known_errors": ["Against 15 barriers of small molecules on Ru, Rh, Ir and NiAl, derived from measurements (three are those of functionals that match molecular beams, one of them RPBE), the mean absolute error was 0.41 eV (46% of the mean size) in rev-vdW-DF2, 0.50 (55%) in r²SCAN+rVV10, 0.35 (39%) in optB88-vdW and 0.16 (18%) in RPBE. On average rev-vdW-DF2 put the 7 from the gas 0.56 eV (77%) too low, the 5 splittings on the surface 0.29 eV (31%) too low and the 3 recombinations 0.28 eV (22%) too high. In rev-vdW-DF2, 29 differences between them of over 0.2 eV (0.87 on average) were 58% off, and 86% had the right sign. So rev-vdW-DF2 missed our pass mark (0.2 eV and 25%, with differences under 50% off and 85% right in sign). RPBE met it. Trends between faces are barely tested. No measured case had a halogen, a precursor or a large ligand, or was on Mo or a silicide.", "A random 162 steps were searched again on PET-MAD alone, about three times as hard and from another seed. In rev-vdW-DF2 its top was over 0.1 eV lower (about 14% of a typical barrier) in 24, and that much higher in 11. Only 10 of the lower ones were converged saddles that lead to the products, and those were at most 0.5 eV lower.", "As a test of the program alone, VASP made r²SCAN+rVV10 single points on the same structures for 1099 steps of smaller fragments without spin. Its barriers differed from our DFT code's by a mean 0.004 eV (0.6% of their mean size), and by at most 0.03."], "outcome": "The top is a saddle that was converged on DFT's forces, with a negative curvature along its mode. DFT relaxations from its two sides gave the structures before and after it. Those could stop at 0.05 eV/Å, so either may be a shelf and no true minimum.", "top_above_the_reactants_eV": {"rev-vdW-DF2": 1.12, "r²SCAN+rVV10": 0.97, "optB88-vdW": 1.19, "RPBE": 1.67, "range": "0.70 eV, 57% of their mean size (0.22 eV without RPBE)"}, "top_above_the_free_molecule_eV": {"rev-vdW-DF2": 0.95, "r²SCAN+rVV10": 0.71, "optB88-vdW": 0.97, "RPBE": 1.77, "range": "1.06 eV, 96% of their mean size (0.26 eV without RPBE)", "signs": "agree"}, "reaction_energy_eV": {"rev-vdW-DF2": 0.09, "r²SCAN+rVV10": -0.17, "optB88-vdW": 0.21, "RPBE": 0.72, "range": "0.89 eV, 299% of their mean size (0.38 eV without RPBE)", "signs": "differ"}, "rates": {"about": "By transition-state theory, at kT/h over the highest in free energy of the top and the two sides, with no tunnelling, diffusion or count of equivalent paths. Where two fragments meet, a constant is per site, and is to be multiplied by both coverages. The adsorbate's atoms vibrate harmonically on a rigid slab, with imaginary modes and those under 50 cm⁻¹ raised to that, which understates the entropy of what is loosely bound.", "°C": [200, 300, 400], "forward": {"rev-vdW-DF2_zero_point_change_to_the_top_eV": -0.06, "rev-vdW-DF2_prefactor_over_the_top_at_300_°C_per_s": "3.7e+10", "log10_rate_constant_per_s": {"rev-vdW-DF2": [-0.7, 1.2, 2.6], "r²SCAN+rVV10": [0.8, 2.5, 3.7], "optB88-vdW": [-1.5, 0.6, 2.1], "RPBE": [-6.6, -3.6, -1.5], "range": [7.4, 6.1, 5.2], "range_without_RPBE": [2.3, 1.9, 1.6]}}, "backward": {"rev-vdW-DF2_zero_point_change_to_the_top_eV": 0.0, "rev-vdW-DF2_prefactor_over_the_top_at_300_°C_per_s": "1.1e+13", "log10_rate_constant_per_s": {"rev-vdW-DF2": [2.1, 4.0, 5.4], "r²SCAN+rVV10": [0.8, 3.0, 4.5], "optB88-vdW": [2.6, 4.4, 5.7], "RPBE": [2.9, 4.7, 6.0], "range": [2.1, 1.7, 1.5], "range_without_RPBE": [1.8, 1.4, 1.2]}}, "from_the_gas": {"about": "Of an ideal gas that is trapped at every collision, and then either leaves or takes this step, on 15 sites a nm².", "collisions_per_site_and_s_at_10_Pa": [12000.0, 11000.0, 10000.0], "log10_chance_per_collision": {"rev-vdW-DF2": [-13.1, -11.3, -10.0], "r²SCAN+rVV10": [-10.6, -9.2, -8.2], "optB88-vdW": [-13.3, -11.4, -10.1], "RPBE": [-21.9, -18.5, -16.1], "range": [11.3, 9.3, 7.9], "range_without_RPBE": [2.7, 2.2, 1.9]}}}, "in_rev-vdW-DF2": {"apart": {"CO2*": "no bond to the slab", "CO*": "C to 3 Pt", "O*": "O to 3 Pt"}, "along_the_path": {"before": {"eV_against_the_top_on_the_structures_mesh": -0.84, "parting_O1–C2_Å": 1.28, "bonded": "O to 1 Pt; C to 1 Pt"}, "top": {"eV_against_the_top_on_the_structures_mesh": 0.0, "parting_O1–C2_Å": 1.96, "bonded": "O to 2 Pt; C to 1 Pt"}, "after": {"eV_against_the_top_on_the_structures_mesh": -0.48, "parting_O1–C2_Å": 3.4, "bonded": "O to 3 Pt; C to 1 Pt"}}, "at_the_top": {"bonds_to_the_slab_Å": {"O1–Pt(s)": [2.03, 2.03], "C2–Pt(s)": [1.91]}, "own_bonds_Å": {"C2–O3": 1.16}, "bader_charge_e": -0.61, "bader_charges_e": {"O1": -0.68, "C2": 1.14, "O3": -1.08}, "work_function_eV": {"clean": 5.95, "with_it": 6.12}, "d_band_centre_of_the_bonded_atoms_when_clean_eV": -2.18, "largest_move_of_a_slab_atom_Å": 0.22, "wavenumbers_cm-1": "282i 61 162 296 334 408 452 544 1979", "structure_Å": "O1 0.00 0.00 1.47; C2 -0.75 -1.75 1.92; O3 -0.81 -1.86 3.07; Pt(s) -1.23 0.81 0.07; Pt(s) 1.43 -0.34 0.07; Pt(s) -0.98 -2.28 0.10"}}, "notes": ["In RPBE the reactant lies above the free molecule at this structure, so that method's rates here mean little.", "No barrier was sought between the gas and its adsorbed state."], "run_times": ["a search for a fragment's poses with the learned potential PET-MAD (79 atoms): 533 s on 16 vCPUs (Intel Xeon).", "a search for a step's saddles with the learned potential PET-MAD (79 atoms): 1,063 s on 16 vCPUs (Intel Xeon).", "rev-vdW-DF2 search for a saddle and its ends in our DFT code, with the learned potential PET-MAD choosing the steps (79 atoms): 869 s on 16 vCPUs (AMD EPYC).", "rev-vdW-DF2 relaxation of a slab in our DFT code (76 atoms): 85 s on 16 vCPUs (Intel Xeon).", "rev-vdW-DF2 single point on a slab in our DFT code, with a search for lower electronic states, 3 runs (76 to 79 atoms): 46 to 780 s each on 16 vCPUs (AMD EPYC, Intel Xeon).", "r²SCAN+rVV10 single point on a slab in our DFT code, with a search for lower electronic states, 2 runs (76 to 79 atoms): 208 to 338 s each on 16 vCPUs (AMD EPYC, Intel Xeon).", "optB88-vdW single point on a slab in our DFT code, with a search for lower electronic states, 2 runs (76 to 79 atoms): 71 to 76 s each on 16 vCPUs (AMD EPYC).", "RPBE single point on a slab in our DFT code, with a search for lower electronic states, 2 runs (76 to 79 atoms): 78 to 203 s each on 16 vCPUs (AMD EPYC, Intel Xeon).", "searches for saddles and their ends with a learned potential, and not DFT (79 atoms): 11 s on one shared H100.", "rev-vdW-DF2 force constants of an adsorbate by finite differences in our DFT code (79 atoms): 677 s on 16 vCPUs (Intel Xeon)."]}